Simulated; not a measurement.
{"formula": "BaCoIO6", "space_group": "P312", "property": "relaxed structure and formation energy", "method": {"name": "r²SCAN", "program": "dft", "known_error": "On oxides and halides in our tests, it missed measured formation enthalpies by 0.07 eV per atom and volumes by 1% on average. Its competing phases and elements may have used any of our builds. Put on one zero, their energies agreed within 0.13 meV per atom in nine of ten, but about one magnetic run in fifty ended in another state."}, "notes": ["A learned potential took the relaxation's first steps, and DFT finished it. No distortion of lower symmetry was looked for, except any that an order of spins or orbitals brings, so the crystal may be unstable against one.", "The values with spin–orbit coupling rest on a further run, with no atom moved. All the others leave it out.", "The hull is built from a list of measured and predicted phases of these elements, in the same method. Most of those were relaxed by a learned potential and then loosely by DFT, which in a few left the potential's cell as it was.", "In our tests the cohesive energies of 22 transition metals missed by 0.4 eV per atom on average, and a compound carries its elements' errors in proportion.", "Our list of phases has no other structure of this formula, so none was compared.", "The gap in r²SCAN is typically 20 to 30% too narrow, by our tests."], "structure": {"cell": {"a": 5.041, "c": 5.864}, "sites": [["Ba", "1a", 0, 0, 0], ["Co", "1d", "1/3", "2/3", 0.5], ["I", "1f", "2/3", "1/3", 0.5], ["O", "6l", 0.38, 0.0019, 0.6817]], "relaxed_in": "r²SCAN", "before_relaxation": {"source": "a calculated one, made by putting other elements into a structure from the Materials Project or the Crystallography Open Database and relaxing it with the learned potential PET-OMat", "space_group": "P312", "cell": {"a": 5.118, "c": 5.89}, "sites": [["Ba", "1a", 0, 0, 0], ["Co", "1d", "1/3", "2/3", 0.5], ["I", "1f", "2/3", "1/3", 0.5], ["O", "6l", 0.3841, 0.0024, 0.6846]]}}, "values": {"formation_energy_eV_per_atom": -1.392, "energy_above_hull_meV_per_atom": 0, "cohesive_energy_eV_per_atom": 4.18, "band_gap_eV": 2.09, "gap_is_direct": true, "least_direct_gap_eV": 2.09, "density_g_per_cm3": 5.39, "volume_Å3_per_atom": 14.34, "magnetic_order": "none", "list_of_orders": [{"order": "no moments", "energy_meV_per_magnetic_atom": -186}, {"order": "spins opposed in 2/3 of the Co–Co pairs at 5.21 Å and all at 5.75 Å (3.0 μB on Co)", "energy_meV_per_magnetic_atom": -25}, {"order": "spins opposed in 2/3 of the Co–Co pairs at 5.21 Å and none at 5.75 Å (3.0 μB on Co)", "energy_meV_per_magnetic_atom": -25}, {"order": "spins opposed in none of the Co–Co pairs at 5.21 Å and all at 5.75 Å (3.0 μB on Co)", "energy_meV_per_magnetic_atom": -0.7}, {"order": "parallel spins (3.0 μB on Co)", "energy_meV_per_magnetic_atom": 0}], "formation_energy_with_spin_orbit_eV_per_atom": -1.383, "band_gap_with_spin_orbit_eV": 2.06, "least_direct_gap_with_spin_orbit_eV": 2.06, "dimensions_of_bonding": 3, "is_polar": false, "nearest_neighbours_Å": {"I–O": 1.9, "Co–O": 1.91, "Ba–O": 2.67}, "neighbours": {"Ba": "6 O at 2.67 Å [BaO₆ octahedron, angles 77 to 104°]", "Co": "6 O at 1.91 Å [CoO₆ octahedron, angles 80 to 97°]", "I": "6 O at 1.90 Å [IO₆ octahedron, angles 81 to 97°]", "O": "1 I at 1.90 Å, 1 Co at 1.91 Å (I–O–Co 100°) and 1 Ba at 2.67 Å"}, "lowest_mixture_of_other_formulas": [{"formula": "Ba(IO3)2", "space_group": "C2/c", "share_of_atoms": 0.438, "formation_energy_eV_per_atom": -1.139, "structure_is_from": "the Materials Project"}, {"formula": "BaCo4O8", "space_group": "R-3m", "share_of_atoms": 0.361, "formation_energy_eV_per_atom": -1.59, "structure_is_by_analogy": true}, {"formula": "Ba5I2O12", "space_group": "Pnma", "share_of_atoms": 0.132, "formation_energy_eV_per_atom": -2.07, "structure_is_from": "the Materials Project"}, {"formula": "O2", "space_group": "C2/m", "share_of_atoms": 0.069, "formation_energy_eV_per_atom": -0.028, "structure_is_from": "the Materials Project"}], "energy_above_that_mixture_meV_per_atom": -44}, "notes_on_the_results": {"notes": ["Through its 6 O, Ba shares corners with 6 Co and 6 I. Through its 6 O, Co shares edges with 3 I, and corners with 6 Ba. Through its 6 O, I shares edges with 3 Co, and corners with 6 Ba.", "The formation energy is relative to bcc Ba, ferromagnetic fcc Co (lower in r²SCAN than its usual form), solid I₂ and O₂ molecules.", "The relaxed crystal is itself among the listed phases, one from Alexandria.", "This is the lowest state found from five collinear starts. The list's distances and energies, per Co, are from rougher runs with fewer k-points, on the structure relaxed from parallel spins. With the two compared states relaxed and with the full k-points, this state lies 568 meV per Co below parallel spins.", "The band gap is direct, at a point near k = (0.33, 0.33, 0.01). Here k is in the reciprocal axes of the conventional cell."]}, "run_times": {"relaxation_and_ground_state": ["r²SCAN single point, 11 runs: from 8 s (9 atoms, 5×5×5 k-mesh, light settings) to 42 s (9 atoms, 384 k-points, spin-polarised) on 4 vCPUs (Intel Xeon), summing to 3.7 min.", "r²SCAN single point, 2 runs (18 atoms, spin-polarised, light settings): 10 s (90 k-points) and 19 s (96 k-points) on 16 vCPUs (Intel Xeon).", "r²SCAN relaxation (9 atoms, 180 k-points, spin-polarised, 7 steps): 11 s on 16 vCPUs (Intel Xeon).", "r²SCAN relaxation (9 atoms, 150 k-points, 7 steps): 28 s on 4 vCPUs (Intel Xeon).", "r²SCAN single point with band energies, 3 runs (9 atoms, 81 k-points): from 11 s (bands at 21 k-points) to 20 s (bands at 66 k-points) on 4 vCPUs (Intel Xeon), summing to 50 s.", "r²SCAN+SOC single point with band energies (9 atoms, 4×4×4 k-mesh, bands at 9 k-points): 24 s on 4 vCPUs (Intel Xeon).", "Together these used 32 vCPU-minutes."]}}